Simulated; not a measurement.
{"fragment": "HCO", "formula": "CHO", "covered_by": "acac*, 3 in the cell, or 1.7 a nm²", "abbreviations": {"acac": "acetylacetonate, C5H7O2"}, "face": "Rh(211)", "about": "Part of a network of reactions for the thermal atomic layer deposition of Rh on itself. The slab was cut from the crystal at rev-vdW-DF2's lattice (a = 3.811 Å), and is 8.4 Å thick, with its lowest 50% of atoms held. It has (111) terraces three atoms wide, between (100) steps. In rev-vdW-DF2's tests of this slab with Cl, CO and an adatom, a finer k-mesh than the energies' moved an energy of adsorption by up to 0.02 eV (1.3%), a wider cell (where the site was the same) by 0.006 eV (0.4%), and more held layers by 0.03 eV (1.7%), where the percentages are of those energies' mean size. The clean slab has no moment in rev-vdW-DF2, but r²SCAN+rVV10 has a magnetic state that is 2 meV an atom lower, which isn't used.", "method": "Plane-wave PAW DFT in our DFT code. rev-vdW-DF2 made the structures and vibrations, from starts that learned potentials proposed, and r²SCAN+rVV10, optB88-vdW and RPBE are single points on those structures. optB88-vdW is close kin to rev-vdW-DF2, so their agreement shows little. RPBE has no dispersion, so it binds large fragments too weakly, to the slab and to each other. A star marks what is adsorbed. Energies are electronic, with no zero-point energy unless they say so. PET-MAD ran with D3 dispersion. The slab is Rh120, with its lowest 60 atoms held, in a cell of 1.78 nm² by 25 Å, with a dipole correction. Its k-mesh is 2×2 shifted for structures and 2×2 shifted for energies, which are extrapolated from a Gaussian smearing of 0.2 eV. Each energy had a search for lower electronic states. rev-vdW-DF2's also tested for a magnet, and the other methods have spin only where it found one. In a bond or a structure the slab's atoms are marked (s) and the layer's (l), and z is from the slab's highest atom under the layer alone. Atoms count as bonded within 1.22 times the sum of their covalent radii plus 0.1 Å, and hollows of different stacking aren't told apart. Wavenumbers are with the slab held still, so by the reduced mass the stretch of a bond to one of its atoms is too low, by up to about half where that atom is much the lighter. The layer is held still too, so the stretch of a heavy atom's bond to one of its light atoms can be several times too low. The layer's copies are spectators, and whatever the equation names is added to them. Every structure has that same count, which stay whole on the slab but are arranged anew, and its energy is taken against the layer alone, as its own search arranged it, which needn't be the lowest way. What is added can squeeze the spectators into the rest of a small cell, which can cost more than on a wide face at this coverage. Only a metal atom that is added, bare or in a complex, may bond to spectators, and not if one of its ligands is their like. Any other bond to one counts as another species, and so as another step. Whether such a layer would form, or last at a process's temperature, isn't tested here.", "the_layer_alone_in_rev-vdW-DF2": {"copies_by_their_bonds": {"C to 1 Rh (×2); O to 1 Rh (×2)": 2, "C to 1 Rh (×3); O to 1 Rh (×2)": 1}}, "known_errors": ["Against 9 binding energies of H, O and small molecules on Ru, Rh and Ir, derived from measurements, the mean absolute error was 0.33 eV (29% of the mean size) in rev-vdW-DF2, 0.49 (43%) in r²SCAN+rVV10, 0.33 (29%) in optB88-vdW and 0.29 (25%) in RPBE. In rev-vdW-DF2, all of them were too strong. RPBE's error is mostly that of NH₃ and two alkanes, which it binds too weakly or not at all. In rev-vdW-DF2, 7 differences between them of over 0.2 eV (0.61 on average) were 25% off, and 100% had the right sign. So rev-vdW-DF2 missed our pass mark (0.2 eV and 25%, with differences under 50% off and 85% right in sign). Trends between faces are barely tested. No measured case had a halogen, a precursor or a large ligand, or was on Mo or a compound.", "That check is of clean faces. Among spectators only two values were checked, water's binding among O on Ru and CO's barrier to burning among O on Rh (with 0.44 of a layer, against the measured 0.5), and the mean absolute error was 0.18 eV (20% of the mean size) in rev-vdW-DF2, 0.33 (37%) in r²SCAN+rVV10, 0.18 (21%) in optB88-vdW and 0.27 (30%) in RPBE. These are too few for a pass.", "A lower arrangement may exist. A fragment that is no step's reactant has seldom had such a start.", "Of 161 random states and tops on covered faces, a search twice as long from another seed found one lower by over 0.1 eV for 29 (18%), by 1.12 eV at most, and only a higher one for 25. It found one for 1 of the 2 that had none.", "In 14 random cases with no spin in the narrower cells, VASP's r²SCAN+rVV10 gave the saddles' heights over their two ends within 0.008 eV of this program's on average (1.0% of their mean size), and 0.04 eV at worst."], "search": "The learned potential PET-MAD relaxed 66 starts, and then 32 changes to the lowest. Some were set aside, as it broke up (12 starts); it bonded to a spectator (7 starts). Another learned potential relaxed the lowest again. DFT relaxed 4 of the proposed structures.", "reaction": "CH4(g) + H2O(g) → HCO* + 2.5 H2(g)", "its_energy_eV": {"covered": {"rev-vdW-DF2": 0.99, "r²SCAN+rVV10": 1.09, "optB88-vdW": 0.91, "RPBE": 1.57, "range": "0.66 eV, 58% of their mean size (0.18 eV without RPBE)", "signs": "agree"}, "clean": {"rev-vdW-DF2": 1.01, "r²SCAN+rVV10": 0.96, "optB88-vdW": 1.05, "RPBE": 1.9}}, "rise_from_the_clean_face_eV": {"rev-vdW-DF2": -0.01, "r²SCAN+rVV10": 0.13, "optB88-vdW": -0.14, "RPBE": -0.33, "range": "0.46 eV, 302% of their mean size (0.27 eV without RPBE)", "signs": "differ"}, "in_rev-vdW-DF2": {"bonded": "C to 1 Rh; O to 1 Rh", "bonded_on_the_clean_face": "C to 3 Rh; O to 2 Rh", "bonds_to_the_slab_Å": {"C1–Rh(s)": [1.91], "O3–Rh(s)": [2.14]}, "own_bonds_Å": {"C1–H2": 1.12, "C1–O3": 1.25}, "bader_charge_e": -0.27, "bader_charges_e": {"C1": 0.69, "H2": 0.09, "O3": -1.04}, "work_function_eV": {"the_layer_alone": 4.52, "with_it": 4.51}, "wavenumbers_cm-1": "60 191 219 334 541 727 1160 1419 2828", "to_the_nearest_spectators_Å": ["H2–O(l) 3.10", "O3–H(l) 3.93", "C1–H(l) 4.15"], "structure_Å": "C1 0.00 0.00 1.74; H2 0.21 -0.67 2.61; O3 -0.20 1.22 1.97; Rh(s) -0.03 -0.72 -0.02; Rh(s) -0.52 1.89 -0.04; O(l) 0.55 -3.70 2.06; H(l) 2.75 3.72 2.63; H(l) 4.11 -0.53 2.03"}, "notes": ["Some of the clean face's values are from a cell of another width."], "run_times": ["a search for a fragment's layers with the learned potential PET-MAD (260 atoms): 11,988 s on 16 vCPUs (AMD EPYC).", "anneals by molecular dynamics, and relaxations with a learned potential, and not DFT (162 atoms): 139 s on one shared H100.", "relaxations with a learned potential, and not DFT, 2 runs (162 to 165 atoms): 2 to 3 s each on one shared H100.", "rev-vdW-DF2 relaxation of a slab in our DFT code, 8 runs (162 to 165 atoms): 449 to 1,946 s each on 16 vCPUs (AMD EPYC, Intel Xeon).", "rev-vdW-DF2 single point on a slab in our DFT code, with a search for lower electronic states, 4 runs (162 to 165 atoms): 250 to 531 s each on 16 vCPUs (AMD EPYC, Intel Xeon).", "a search for a fragment's poses with the learned potential PET-MAD (123 atoms): 238 s on 16 vCPUs (AMD EPYC).", "a search for a fragment's poses among spectators with the learned potential PET-MAD (165 atoms): 920 s on 16 vCPUs (Intel Xeon).", "r²SCAN+rVV10 single point on a slab in our DFT code, with a search for lower electronic states, 2 runs (162 to 165 atoms): 281 to 286 s each on 16 vCPUs (AMD EPYC).", "optB88-vdW single point on a slab in our DFT code, with a search for lower electronic states, 2 runs (162 to 165 atoms): 106 to 120 s each on 16 vCPUs (AMD EPYC).", "RPBE single point on a slab in our DFT code, with a search for lower electronic states, 2 runs (162 to 165 atoms): 128 to 166 s each on 16 vCPUs (Intel Xeon).", "rev-vdW-DF2 force constants of an adsorbate by finite differences in our DFT code (165 atoms): 1,535 s on 16 vCPUs (Intel Xeon)."]}